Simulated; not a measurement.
{"material": "amorphous Y₂O₃", "defect": "Au in place of Y", "method": "These results are calculated by density functional theory, in the hybrid HSE06 unless a key names another functional. The film is modelled by 6 periodic cells, with no surface, which were chosen from 12 for a low energy and a wide gap. First the learned potential PET-MAD-S 1.6 quenched them from the melt at about 600 K/ps, with springs to keep hot anions from pairing. r²SCAN then aged each by keeping whichever of over 100 local disturbances lowered it, and r²SCAN+rVV10 relaxed it to zero stress. Plain r²SCAN then relaxed its atoms once more. Each site is a random Y atom of a cell. The film only relaxes about the defect, and isn't melted or annealed with it, so an impurity that was there during growth may be bonded otherwise. Our plane-wave PAW DFT code relaxed each charge at fixed volume and spin, first in r²SCAN (500 eV) from distorted starts and from the neighbouring charges' structures, and then in HSE06 (450 eV) from the best of those, at the k-point (¼, ¼, ¼), with Γ too for the band edges. Spin–orbit coupling and zero-point motion are left out. Charged cells have Kumagai and Oba's correction, and vertical levels that of Gake et al., both in our own code, with the film's dielectric constants from perturbation theory in r²SCAN, at Γ in one to three of its cells.", "known_error": "In our tests, mostly on vacancies, H and main-group guests in oxides and nitrides, a site's thermodynamic level in HSE06 moved by 0.05 eV in VASP at the same structures (root mean square), by 0.2 in a cell four times as large, and by 0.2 with 60% more starts, which moved a mean of six sites by 0.1. Most hardly moved, and a few by 1 eV or more. Those starts moved HSE06's vertical levels by 0.4 eV, and formation energies in both HSE06 and r²SCAN by 0.2, apart from two sites in Si₃N₄. Where we compared them, HSE06's gaps of such cells lay from about 1.5 eV under measured ones (SiO₂ and AlN) to about 1 over (Nb₂O₅), so whether a level near an edge is in a real film's gap isn't settled.", "check_against_measurements": "In HSE06, eleven vertical levels in amorphous oxides were 0.9 eV from measured absorption, photoemission and detrapping energies (root mean square), which misses our bar of 0.6, though an absorption also has the attraction that these leave out. The error in a change was 1.2 eV, against 2.1 for predicting none. HSE06's thermodynamic levels in two silicate glasses failed against redox potentials in melts: under 80% of pairs were in order, and changes were worse than predicting none. A melt compensates each charge and these cells don't, and the errors follow the defect's charge, by about 1 eV for each unit.", "definitions": "A level is the Fermi level at which two relaxed charges are equal in energy, whatever barrier lies between them. A vertical level keeps the atoms of its first charge, and has no attraction between electron and hole. Each method's edges are its own highest filled and lowest empty levels of the same cell with nothing added. They can be tail states, and they and the film's own traps can lie on the miscoordinated atoms that a fast quench leaves. U is the level at which a charge gains an electron less that at which it loses one. It is given only at sites where every carrier is on or beside the defect, and the spin on the Au changes in both steps with no bond between anions made or broken, so its mean needn't be the difference of the mean levels. A carrier counts as spread if under about half of it lies in a sphere of 15 atoms' volume. So small a cell can't hold a shallow, hydrogen-like state. A state with no unpaired electron is spin-restricted. Each method has its own state of each charge, which is the lowest that it found, except that one with a spread carrier has to be 0.7 eV lower to count, and one with a carrier trapped elsewhere 0.5 eV. Charges that weren't tried can be lower, as the film itself can trap further carriers. A bond is any contact within 0.45 Å of the covalent radii's sum that no third atom bridges at over 80°. Formation energies have the Fermi level at the method's own valence edge, and exchange atoms with fcc Au and hcp Y. They leave out what the glass itself gained, where undoing the defect shows a gain. If the Au held all the change, its formal valence would be the charge plus 3. An atom's spin or share is that in its Voronoi cell.", "charges_tried": ["+1", "0", "−1", "−2"], "site": "6 of 6", "place_angstrom": [3.48, 10.9, 1.71], "bonds_of_the_Y_that_was_there_in_r2scan": "O at 2.21, O at 2.23, O at 2.24, O at 2.26, O at 2.29, O at 2.29 Å", "the_host_cells_atoms_by_number_of_bonds_in_r2scan": {"O": {"3": 6, "4": 49, "5": 8}, "Y": {"5": 8, "6": 24, "7": 10}}, "structure_before_relaxing_made_from_the_r2scan_host": {"lattice_angstrom": [[11.605, -0.215, 0.183], [-0.215, 11.305, 0.391], [0.176, 0.379, 11.772]], "positions_angstrom": {"O1": [-0.41, 0.93, 12.12], "O2": [6.47, 3.55, 2.12], "O3": [4.42, 1.13, 8.62], "O4": [11.68, 0.71, 3.46], "O5": [8.88, 2.9, -0.3], "O6": [1.23, 11.81, 10.19], "O7": [3.0, 3.74, 3.3], "O8": [2.15, 9.4, 5.01], "O9": [9.16, 2.16, 5.66], "O10": [8.47, 10.74, 4.76], "O11": [7.64, 7.24, 1.96], "O12": [4.98, 7.55, 0.39], "O13": [8.04, 4.28, 8.83], "O14": [4.86, 3.92, 7.53], "O15": [8.66, 6.51, 5.47], "O16": [3.49, 5.86, 12.77], "O17": [0.85, 2.41, 6.83], "O18": [4.83, 4.09, 11.11], "O19": [11.3, 9.47, 8.98], "O20": [5.01, 6.1, 3.46], "O21": [5.11, 1.3, 1.24], "O22": [7.23, 9.46, 10.69], "O23": [4.6, -0.33, 10.94], "O24": [2.34, 4.78, 6.67], "O25": [6.36, 1.34, 4.34], "O26": [8.98, 1.95, 2.37], "O27": [11.36, -3.45, 5.2], "O28": [9.47, 0.13, 8.79], "O29": [1.27, 5.85, 9.19], "O30": [10.18, 9.02, 3.08], "O31": [7.47, 10.83, 1.96], "O32": [4.38, 6.94, 6.11], "O33": [2.37, 1.24, 0.44], "O34": [9.74, 6.92, 9.36], "O35": [5.02, 9.41, 8.68], "O36": [10.98, -0.19, 6.25], "O37": [11.0, 2.53, 9.35], "O38": [3.23, 0.76, 3.18], "O39": [2.44, 7.26, 3.02], "O40": [6.64, 6.77, 8.23], "O41": [6.85, 1.7, 10.5], "O42": [1.17, 6.44, 0.11], "O43": [11.4, 6.46, 3.01], "O44": [8.24, 9.14, 7.31], "O45": [4.02, 2.17, 5.59], "O46": [4.13, 6.34, 9.62], "O47": [10.5, 8.8, 11.59], "O48": [11.62, 3.65, 3.72], "O49": [10.12, 5.8, 12.34], "O50": [1.66, 9.56, 1.69], "O51": [8.98, 4.79, 3.36], "O52": [2.45, 3.23, 9.67], "O53": [2.2, -0.04, 7.03], "O54": [4.93, 9.97, 5.59], "O55": [4.92, 9.47, 2.63], "O56": [7.24, 1.13, 7.72], "O57": [1.97, 8.42, 8.15], "O58": [10.48, 4.89, 6.88], "O59": [6.31, 4.12, 5.04], "O60": [6.84, 8.33, 4.67], "O61": [0.95, 3.95, 12.55], "O62": [1.82, 8.77, -0.97], "O63": [6.85, 6.02, 11.0], "Y64": [6.01, 2.39, 6.48], "Y65": [12.11, 10.28, 11.99], "Y66": [0.63, 9.45, 6.77], "Y67": [9.24, 9.2, 9.6], "Y68": [9.89, -0.1, 2.38], "Y69": [11.25, 1.9, 5.21], "Y70": [2.97, 6.59, 7.81], "Y71": [7.95, 2.93, 3.99], "Y72": [4.27, 2.02, 10.8], "Y73": [4.12, 8.07, 4.18], "Y74": [10.21, 3.65, 1.7], "Y75": [6.04, 11.23, 9.72], "Y76": [6.54, 8.94, 1.12], "Y77": [1.57, 5.32, 2.31], "Y78": [12.02, 4.1, 8.07], "Y79": [7.13, 6.16, 3.88], "Y80": [2.92, 10.37, 9.27], "Y81": [4.12, 4.8, 5.22], "Y82": [8.73, 6.05, 7.61], "Y83": [4.79, 2.4, 3.14], "Y84": [0.05, 0.7, 8.11], "Y85": [0.46, 7.74, 9.99], "Y86": [3.21, 11.25, 5.59], "Y87": [0.73, 8.62, 3.51], "Y88": [3.0, 2.51, 7.56], "Y89": [2.8, 7.74, 0.74], "Y90": [7.24, 1.73, 0.84], "Y91": [6.44, 10.56, 4.01], "Y92": [8.85, 5.36, 10.76], "Y93": [1.61, 2.08, 2.36], "Y94": [0.57, 1.98, -0.86], "Y95": [9.12, 8.68, 5.16], "Y96": [5.59, 5.66, 12.82], "Y97": [9.82, 7.26, 1.63], "Y98": [5.84, 4.81, 9.26], "Y99": [2.65, 5.15, 10.88], "Y100": [10.55, 5.49, 4.78], "Y101": [6.04, 8.44, 6.84], "Y102": [8.75, 2.23, 9.43], "Y103": [8.59, 11.41, 6.92], "Y104": [5.78, 7.83, 10.08], "Au105": [3.48, 10.9, 1.71]}}, "gap_in_hse06_ev": 5.1, "gap_in_r2scan_ev": 4.08, "levels": [{"charges": "+1/0", "above_valence_edge_in_hse06_ev": 1.17, "below_conduction_edge_in_hse06_ev": 3.94, "above_valence_edge_in_r2scan_ev": 0.62}, {"charges": "0/−1", "above_valence_edge_in_hse06_ev": 2.31, "below_conduction_edge_in_hse06_ev": 2.8, "above_valence_edge_in_r2scan_ev": 1.65}, {"charges": "−1/−2", "above_valence_edge_in_hse06_ev": 1.92, "below_conduction_edge_in_hse06_ev": 3.19, "above_valence_edge_in_r2scan_ev": 1.24}, {"charges": "0/−2", "above_valence_edge_in_hse06_ev": 2.11, "below_conduction_edge_in_hse06_ev": 2.99, "above_valence_edge_in_r2scan_ev": 1.44}], "vertical_levels": [{"from_charge": "+1", "to_charge": "0", "above_valence_edge_in_hse06_ev": 2.52, "below_conduction_edge_in_hse06_ev": 2.58}, {"from_charge": "0", "to_charge": "+1", "above_valence_edge_in_hse06_ev": 0.1, "below_conduction_edge_in_hse06_ev": 5.0}, {"from_charge": "0", "to_charge": "−1", "above_valence_edge_in_hse06_ev": 4.03, "below_conduction_edge_in_hse06_ev": 1.07}, {"from_charge": "−1", "to_charge": "0", "above_valence_edge_in_hse06_ev": 0.87, "below_conduction_edge_in_hse06_ev": 4.23}, {"from_charge": "−1", "to_charge": "−2", "above_valence_edge_in_hse06_ev": 4.03, "below_conduction_edge_in_hse06_ev": 1.07}, {"from_charge": "−2", "to_charge": "−1", "above_valence_edge_in_hse06_ev": 0.46, "below_conduction_edge_in_hse06_ev": 4.65}], "u_by_charge_in_hse06_ev": {"0": 1.14, "−1": -0.39}, "states_in_hse06": [{"charge": "+1", "unpaired_electrons": 1, "carriers": "on or beside the defect", "lowest_of_the_charges_tried_at_fermi_levels": "below 1.17 eV", "formation_energy_in_r2scan_ev": 9.13, "correction_included_in_hse06_ev": 0.11, "bonds_of_the_added_Au": "O at 1.99, O at 2.02, O at 2.04, O at 2.05, O at 2.33, O at 2.39 Å", "atoms_with_most_spin": [{"atom": "O23", "spin": 0.38, "from_the_added_atom_angstrom": 2.4, "bonds": "Y at 2.33, Y at 2.37, Au at 2.39, Y at 2.57 Å"}, {"atom": "Au105", "spin": 0.31}, {"atom": "O38", "spin": 0.19, "from_the_added_atom_angstrom": 2.3, "bonds": "Y at 2.17, Y at 2.22, Y at 2.23, Au at 2.33 Å"}], "other_minima": [{"uncorrected_energy_over_this_in_hse06_ev": 0.72, "unpaired_electrons": 3, "carriers": "some trapped elsewhere in the film"}, {"uncorrected_energy_over_this_in_hse06_ev": 1.8, "unpaired_electrons": 3, "carriers": "some trapped elsewhere in the film"}], "unpaired_electrons_tried_in_either_method": [1, 3], "starts": {"HSE06": 6, "r²SCAN": 18}, "largest_force_ev_per_angstrom": 0.01, "relaxed_positions_of_atoms_that_moved_over_0.15_angstrom": {"O2": [6.38, 3.41, 2.06], "O21": [5.05, 1.09, 1.32], "O33": [2.46, 1.05, 0.54], "O50": [1.88, 9.66, 1.77], "O55": [4.77, 9.59, 2.53]}}, {"charge": "0", "unpaired_electrons": 0, "carriers": "on or beside the defect", "lowest_of_the_charges_tried_at_fermi_levels": "above 1.17 eV and below 2.11 eV", "formation_energy_in_r2scan_ev": 9.75, "bonds_of_the_added_Au": "O at 2.00, O at 2.04, O at 2.04, O at 2.05 Å", "other_minima": [{"uncorrected_energy_over_this_in_hse06_ev": 0.69, "unpaired_electrons": 2}], "unpaired_electrons_tried_in_either_method": [0, 2], "starts": {"HSE06": 2, "r²SCAN": 14}, "largest_force_ev_per_angstrom": 0.042, "relaxed_positions_of_atoms_that_moved_over_0.15_angstrom": {"O2": [6.35, 3.41, 2.09], "O3": [4.58, 1.31, 8.39], "O14": [4.84, 4.07, 7.51], "O21": [5.03, 1.04, 1.38], "O23": [4.61, -0.34, 10.48], "O33": [2.44, 1.0, 0.54], "O38": [3.07, 0.94, 3.46], "O50": [1.85, 9.61, 1.77], "O55": [4.78, 9.55, 2.54], "Y65": [12.24, 10.33, 12.06], "Y72": [4.28, 1.86, 10.78], "Y75": [6.1, 11.2, 9.59], "Y83": [4.71, 2.37, 3.29]}}, {"charge": "−1", "unpaired_electrons": 1, "carriers": "on or beside the defect", "formation_energy_in_r2scan_ev": 11.4, "correction_included_in_hse06_ev": 0.06, "bonds_of_the_added_Au": "O at 2.14, O at 2.17, O at 2.20, O at 2.29 Å", "atoms_with_most_spin": [{"atom": "Au105", "spin": 0.51}, {"atom": "O33", "spin": 0.14, "from_the_added_atom_angstrom": 2.3, "bonds": "Y at 2.20, Y at 2.21, Au at 2.29, Y at 2.38, Y at 2.92 Å"}, {"atom": "O55", "spin": 0.12, "from_the_added_atom_angstrom": 2.2, "bonds": "Au at 2.20, Y at 2.23, Y at 2.26, Y at 2.31 Å"}, {"atom": "O21", "spin": 0.12, "from_the_added_atom_angstrom": 2.2, "bonds": "Au at 2.17, Y at 2.27, Y at 2.29, Y at 2.30 Å"}], "other_minima": [{"uncorrected_energy_over_this_in_hse06_ev": 0.31, "unpaired_electrons": 1}], "unpaired_electrons_tried_in_either_method": [1], "starts": {"HSE06": 2, "r²SCAN": 16}, "largest_force_ev_per_angstrom": 0.036, "relaxed_positions_of_atoms_that_moved_over_0.15_angstrom": {"O3": [4.59, 0.83, 7.5], "O4": [11.57, 0.8, 3.41], "O7": [3.01, 3.82, 3.16], "O14": [4.93, 3.73, 7.81], "O21": [5.05, 1.11, 1.36], "O23": [4.46, 0.01, 10.2], "O33": [2.29, 1.12, 0.53], "O38": [3.09, 0.91, 3.51], "O45": [3.98, 2.55, 5.49], "O56": [7.4, 1.29, 7.74], "Y72": [4.27, 1.94, 11.1], "Y75": [6.02, 11.24, 9.47], "Y86": [3.33, 11.3, 5.8], "Y98": [5.88, 4.75, 9.39], "Au105": [3.39, 10.8, 1.86]}}, {"charge": "−2", "unpaired_electrons": 0, "carriers": "on or beside the defect", "lowest_of_the_charges_tried_at_fermi_levels": "above 2.11 eV", "formation_energy_in_r2scan_ev": 12.64, "correction_included_in_hse06_ev": 0.26, "bonds_of_the_added_Au": "O at 2.01, O at 2.01 Å", "other_minima": [{"uncorrected_energy_over_this_in_hse06_ev": 0.21, "unpaired_electrons": 0}], "unpaired_electrons_tried_in_either_method": [0, 2], "starts": {"HSE06": 2, "r²SCAN": 12}, "largest_force_ev_per_angstrom": 0.014, "relaxed_positions_of_atoms_that_moved_over_0.15_angstrom": {"O3": [4.57, 0.8, 7.53], "O7": [3.05, 3.84, 3.15], "O14": [4.88, 3.75, 7.71], "O21": [5.33, 1.13, 1.49], "O23": [4.49, -0.06, 10.28], "O33": [2.36, 1.64, 0.44], "O35": [5.01, 9.28, 8.6], "O38": [3.21, 0.87, 3.37], "O41": [6.9, 1.55, 10.57], "O45": [3.94, 2.45, 5.45], "O50": [1.31, 9.31, 1.56], "O52": [2.17, 3.36, 9.44], "O55": [5.12, 9.31, 2.63], "O56": [7.37, 1.3, 7.75], "Y65": [12.03, 10.27, 11.81], "Y72": [4.47, 1.77, 11.42], "Y75": [6.03, 11.22, 9.49], "Y86": [3.34, 11.29, 5.79], "Au105": [2.39, 10.71, 2.52]}}]}